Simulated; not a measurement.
{"formula": "La2Y3Ni2", "space_group": "C2/m", "property": "plasma frequency and Fermi velocity", "method": {"name": "r²SCAN", "program": "The DFT code and BoltzTraP2 26.3.1", "known_error": "In our tests on 28 metals, its plasma frequencies missed the measured ones by 13% in the median and were mostly too high, most of all in the magnets Fe and FeSn, at 1.7 and 2.6 times the measured."}, "notes": ["BoltzTraP2 interpolated the bands from 2378 irreducible k-points. The sums over the Fermi surface are at 300 K, without spin–orbit coupling. The plasma frequency is Drude's, unscreened. All electrons are taken to have one mean free path λ, which isn't calculated. Correlations that make electrons heavier are left out.", "These are the figures of the magnetic order that is given, and can change much with that order."], "caution": "The crystal's structure or ground state is in some doubt; see the notes after the results.", "structure": {"cell": {"a": 12.526, "b": 3.647, "c": 9.244, "beta": 115.44}, "sites": [["La", "4i", 0.328, 0, 0.1944], ["Y", "2a", 0, 0, 0], ["Y", "4i", 0.1174, 0, 0.4235], ["Ni", "4i", 0.3298, 0, 0.7605]], "relaxed_in": "r²SCAN", "starting_structure": "a calculated one from the Alexandria database"}, "values": {"plasma_frequency_eV": 2.56, "rms_fermi_velocity_1e5_m_per_s": 2.74, "resistivity_times_mean_free_path_1e-16_ohm_m2": 21.9, "lowest_plasma_frequency_eV": 2.27, "highest_plasma_frequency_eV": 2.7, "resistivity_times_mean_free_path_along_best_axis_1e-16_ohm_m2": 20.1, "resistivity_times_mean_free_path_along_worst_axis_1e-16_ohm_m2": 26.5, "spin_polarisation_of_current_percent": 7}, "ground_state": {"method": "r²SCAN", "program": "dft", "energy_above_hull_meV_per_atom": 30, "magnetic_order": "ferromagnetic"}, "notes_on_the_results": {"notes": ["The plasma frequency is 2.70 eV along b, 2.70 along [10−1] and 2.27 at 19° from [101], with a root mean square of 2.56.", "The resistivity times λ is 20.1 × 10⁻¹⁶ Ω m² along b, 20.2 at 3° from [10−1] and 26.5 at 16° from [101], with a harmonic mean of 21.9.", "The mean plasma frequency is 1.87 eV for the majority spin and 1.75 eV for the minority spin, which add in squares. In these sums the two spins have 0.61 and 0.31 states per eV and atom, with root-mean-square velocities of 2.45 and 3.24 × 10⁵ m/s. With one relaxation time, the current's spin polarisation is 7%, in favour of the majority spin.", "The remaining notes are on the crystal's structure and ground state.", "DFT often gives a metal weak moments that the real one lacks, so this one's may not be real."]}, "run_times": {"this_property": ["r²SCAN single point with band energies, 9 runs (7 atoms, 480 k-points, spin-polarised): from 40 s (bands at 314 k-points) to 69 s (bands at 793 k-points) on 16 vCPUs (AMD EPYC), summing to 8.1 min.", "BoltzTraP2, band interpolation and Boltzmann transport, 4 runs (7 atoms, 14 bands): from 5 s (111 irreducible k-points) to 25 s (2,378 irreducible k-points) on 4 vCPUs (AMD EPYC), summing to 42 s.", "Together these used 2.2 vCPU-hours."]}}